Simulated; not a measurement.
{"material": "amorphous Sc₀.₇Ga₀.₃O₁.₅ on InGaAs₂", "family": "amorphous insulators on silicon, germanium and other cubic channels", "design": {"channel": "InGaAs2", "host": "Sc", "guest": "Ga", "share": 0.3, "nitrogen": 0}, "what": "band alignment of amorphous Sc₀.₇Ga₀.₃O₁.₅ and InGaAs₂(001), as the mean of 10 stacks", "method": "A stack is periodic, with two abrupt interfaces on InGaAs₂(001), and has no native oxide, interlayer or hydrogen. No fixed charge is added. Both of the channel's faces end in Ga and In. The insulator has just enough extra anions to take the electrons of the faces' cut bonds. The channel is an unstrained, ordered cell of eight atoms, and not a random alloy. The insulator was melted and quenched between the faces by the learned potential PET-MAD, with every mass set to 25 u, under restraints that keep the channel whole, its back bonds free of anions, the anions apart and the film unpolarised. Then r²SCAN relaxed it for up to about eight steps at one k-point, with the channel's inner planes held, and lined up the two sides by the potentials at their atoms. The insulator's edges are medians over 6 cells of the glass alone, which PET-MAD quenched and r²SCAN relaxed. They are from PBE0 with 1/ε∞ of exact exchange, in one snapshot of PET-MAD's zero-point and 300 K vibrations. The channel's edges are HSE06's at r²SCAN's lattice, with the valence edge raised as spin–orbit coupling raises r²SCAN's. The code is our DFT code, but for the channel's lattice and spin–orbit shift and the glass's ε∞, which are VASP's. VASP is version 6.6.1, in our patched build r9 for the channel, and our patched build r10 for the permittivity. Stacks and cells of the glass are tested by their structures, with limits of our own, and those that fail are left out of the means. A stack fails if no chain of bonds leads through its insulator, if it holds a molecule of N₂, or if it partly crystallised. A cell of the glass fails for either of the last two reasons, and also counts as partly crystallised if neighbouring cations' bond-order vectors q₆ overlap by over 0.5 on average. One with a bond between two anions is also run in r²SCAN on 2×2×2 k-points, and fails unless it has a gap of at least 0.5 eV there. Any that fail several tests are counted under only one. The method's own check against measurements was made without these tests. In 1 of the 6 cells of the glass that count, the relaxation stopped with a force of over 0.1 eV/Å left. The largest is 0.22 eV/Å. PET-MAD gives forces in two ways, as the gradient of its energy and by a quicker direct prediction, which needn't agree with it. The glass alone was quenched with the gradient. The stacks, and the glasses in the method's own check against measurements, were quenched with the direct forces. On average, the middles of the stacks' films are 89% as dense as the glass. The optical permittivity is from r²SCAN in VASP.", "check_against_measurements": {"summary": "This method failed its check, against internal photoemission from one group on 12 channels and photoemission from seven groups on silicon. Between channels, a change in the insulator's conduction edge over the channel's valence edge was 0.68 eV off (root mean square), where 0.5 was allowed and predicting no change gives 0.70. A change of insulator was 0.69 eV off for electrons, against 0.64, and 0.87 for holes, against 0.92. Without silica, both were about twice as far off as predicting no change. Against internal photoemission, the conduction edges of insulators other than silica lay 0.5 eV too low on silicon, on average, and 0.5 eV too high on germanium. Barriers for holes were 0.7 eV too high on average, and Al₂O₃'s and HfO₂'s on silicon 0.9 to 2.3 eV too high. Nine of the alloy channels weren't compared, SiGe among them. The channel's gap, which the barrier for electrons subtracts, is unchecked, as are the density, the permittivity and the bonds.", "properties": {}}, "caveats": ["The potential feels no long-range field, and it sets where the ions near the interface end up, and so the interface's dipole. Melting eight pairs again in r²SCAN moved their mean barriers by up to 0.7 eV, and the standard errors leave that out.", "A stack has a gap if r²SCAN gives it over 0.3 eV at its one k-point. The others are averaged in, and the mean is unsound if they are the majority.", "By our own rule, a cell is partly crystallised if its cations' strongest Bragg peak is over half a perfect crystal's. Glassy ones have 0.15 to 0.4 of it, and some lie between.", "The hybrid's gaps of these glasses can miss those of real films by about 2 eV either way. Silica's is 9.9 eV against a measured 8.9 (Afanas'ev and Stesmans, 2000)."], "percent_of_stacks_with_a_gap": 100.0, "channel_gap_ev": 0.52, "values": {"electron_barrier_ev": 2.502, "hole_barrier_ev": 2.72, "insulator_gap_ev": 5.743, "density_g_cm3": 4.095, "optical_permittivity": 3.966}, "standard_errors_of_sampling": {"electron_barrier_ev": 0.076, "hole_barrier_ev": 0.058, "insulator_gap_ev": 0.065, "density_g_cm3": 0.025, "optical_permittivity": 0.031}, "standard_deviation_between_stacks_ev": 0.172, "with_the_glass_edges_from": {"r2scan": {"electron_barrier_ev": 1.872, "hole_barrier_ev": 1.744}, "hse06": {"electron_barrier_ev": 2.26, "hole_barrier_ev": 2.434}, "dielectric_dependent_pbe0_at_rest": {"electron_barrier_ev": 2.614, "hole_barrier_ev": 2.849}}, "tests_of_the_structures": {"stacks": {"calculated": 10, "passed": 10}, "cells_of_the_glass": {"calculated": 6, "passed": 6}}, "definitions": "The barrier for holes is the channel's valence edge less the insulator's, and that for electrons is the insulator's conduction edge less the channel's. By our own rule, the glass's valence edge passes over one filled level for every 20 anions, which in oxides usually puts it 0.2 to 0.7 eV under the highest, and with nitrogen can put it further. Its conduction edge passes over up to as many empty levels that are spread over fewer than ten atoms.", "run_times": ["r²SCAN and HSE06 on the channel's crystal in our DFT code (8 atoms): 279 s on 16 vCPUs (AMD EPYC).", "melt and quench of the insulator on the channel with PET-MAD, 10 runs (250 atoms): 1,109 to 1,660 s each on 16 vCPUs (AMD EPYC).", "r²SCAN relaxation of the stack in our DFT code, 10 runs (250 atoms): 222 to 806 s each on 16 vCPUs (AMD EPYC, Intel Xeon).", "melt, quench and vibrations of the glass with PET-MAD, on its energy's gradient, 6 runs (110 atoms): 4,168 to 4,472 s each on 4 vCPUs (AMD EPYC).", "r²SCAN relaxation of the glass in our DFT code, 6 runs (110 atoms): 102 to 1,292 s each on 16 vCPUs (AMD EPYC, Intel Xeon).", "levels of the glass in our DFT code, once with HSE06 and twice with dielectric-dependent PBE0, 6 runs (110 atoms): 238 to 646 s each on 16 vCPUs (AMD EPYC, Intel Xeon)."]}